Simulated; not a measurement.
{"formula": "C22H16O", "space_group": "P-1", "property": "electric field gradients and quadrupole couplings", "method": {"name": "r²SCAN+rVV10", "program": "dft", "known_error": "In our tests on 74 crystals, 83 quadrupole couplings of various elements lay typically 10% from the measured ones, and within 25% four times in five, though small ones can be far off."}, "notes": ["The gradients are for atoms at rest. Vzz is the tensor's principal value of largest size. A coupling is the size of eQVzz/h, for the isotope's tabulated quadrupole moment Q (Stone, IAEA, INDC(NDS)-0833, 2021). A site's number counts its element's sites in the structure's order.", "Our tests had no ²H. Where water or a CH₃, NH₃ or NH₄ group turns, a measured coupling is an average, and can be far smaller.", "The remaining notes are on the crystal's structure and ground state.", "In a crystal of molecules, the gap in r²SCAN+rVV10 was typically 35 to 45% narrower than by G₀W₀ in our tests."], "caution": "Some of these results are doubtful; see the notes after them.", "values": {"sites": {"C1": {"Vzz_1e21_V_per_m2": 2.77, "asymmetry": 0.22}, "C2": {"Vzz_1e21_V_per_m2": 3.07, "asymmetry": 0.17}, "C3": {"Vzz_1e21_V_per_m2": 2.94, "asymmetry": 0.13}, "C4": {"Vzz_1e21_V_per_m2": 3.1, "asymmetry": 0.1}, "C5": {"Vzz_1e21_V_per_m2": 2.34, "asymmetry": 0.44}, "C6": {"Vzz_1e21_V_per_m2": 2.9, "asymmetry": 0.29}, "C7": {"Vzz_1e21_V_per_m2": 3.02, "asymmetry": 0.26}, "C8": {"Vzz_1e21_V_per_m2": 2.91, "asymmetry": 0.17}, "C9": {"Vzz_1e21_V_per_m2": 3.26, "asymmetry": 0.12}, "C10": {"Vzz_1e21_V_per_m2": 3.15, "asymmetry": 0.16}, "C11": {"Vzz_1e21_V_per_m2": 2.26, "asymmetry": 0.25}, "C12": {"Vzz_1e21_V_per_m2": 2.71, "asymmetry": 0.19}, "C13": {"Vzz_1e21_V_per_m2": 2.86, "asymmetry": 0.33}, "C14": {"Vzz_1e21_V_per_m2": 2.25, "asymmetry": 0.45}, "C15": {"Vzz_1e21_V_per_m2": 4.45, "asymmetry": 0.21}, "C16": {"Vzz_1e21_V_per_m2": -0.77, "asymmetry": 0.91}, "C17": {"Vzz_1e21_V_per_m2": 2.44, "asymmetry": 0.19}, "C18": {"Vzz_1e21_V_per_m2": 2.94, "asymmetry": 0.28}, "C19": {"Vzz_1e21_V_per_m2": 3.25, "asymmetry": 0.1}, "C20": {"Vzz_1e21_V_per_m2": 2.8, "asymmetry": 0.2}, "C21": {"Vzz_1e21_V_per_m2": 2.97, "asymmetry": 0.13}, "C22": {"Vzz_1e21_V_per_m2": 3.27, "asymmetry": 0.08}, "H1": {"Vzz_1e21_V_per_m2": 2.89, "asymmetry": 0.06, "isotope": "2H", "quadrupole_coupling_size_MHz": 0.2, "highest_NQR_line_MHz": 0.153}, "H2": {"Vzz_1e21_V_per_m2": 2.86, "asymmetry": 0.05, "isotope": "2H", "quadrupole_coupling_size_MHz": 0.198, "highest_NQR_line_MHz": 0.151}, "H3": {"Vzz_1e21_V_per_m2": 2.71, "asymmetry": 0.06, "isotope": "2H", "quadrupole_coupling_size_MHz": 0.187, "highest_NQR_line_MHz": 0.143}, "H4": {"Vzz_1e21_V_per_m2": 2.89, "asymmetry": 0.05, "isotope": "2H", "quadrupole_coupling_size_MHz": 0.2, "highest_NQR_line_MHz": 0.153}, "H5": {"Vzz_1e21_V_per_m2": 2.8, "asymmetry": 0.08, "isotope": "2H", "quadrupole_coupling_size_MHz": 0.193, "highest_NQR_line_MHz": 0.149}, "H6": {"Vzz_1e21_V_per_m2": 2.86, "asymmetry": 0.07, "isotope": "2H", "quadrupole_coupling_size_MHz": 0.198, "highest_NQR_line_MHz": 0.152}, "H7": {"Vzz_1e21_V_per_m2": 2.85, "asymmetry": 0.04, "isotope": "2H", "quadrupole_coupling_size_MHz": 0.197, "highest_NQR_line_MHz": 0.15}, "H8": {"Vzz_1e21_V_per_m2": 2.89, "asymmetry": 0.06, "isotope": "2H", "quadrupole_coupling_size_MHz": 0.2, "highest_NQR_line_MHz": 0.153}, "H9": {"Vzz_1e21_V_per_m2": 2.9, "asymmetry": 0.07, "isotope": "2H", "quadrupole_coupling_size_MHz": 0.2, "highest_NQR_line_MHz": 0.154}, "H10": {"Vzz_1e21_V_per_m2": 2.77, "asymmetry": 0.03, "isotope": "2H", "quadrupole_coupling_size_MHz": 0.191, "highest_NQR_line_MHz": 0.145}, "H11": {"Vzz_1e21_V_per_m2": 2.71, "asymmetry": 0.03, "isotope": "2H", "quadrupole_coupling_size_MHz": 0.187, "highest_NQR_line_MHz": 0.142}, "H12": {"Vzz_1e21_V_per_m2": 2.86, "asymmetry": 0.03, "isotope": "2H", "quadrupole_coupling_size_MHz": 0.198, "highest_NQR_line_MHz": 0.15}, "H13": {"Vzz_1e21_V_per_m2": 2.92, "asymmetry": 0.06, "isotope": "2H", "quadrupole_coupling_size_MHz": 0.202, "highest_NQR_line_MHz": 0.154}, "H14": {"Vzz_1e21_V_per_m2": 2.78, "asymmetry": 0.03, "isotope": "2H", "quadrupole_coupling_size_MHz": 0.192, "highest_NQR_line_MHz": 0.145}, "H15": {"Vzz_1e21_V_per_m2": 2.88, "asymmetry": 0.06, "isotope": "2H", "quadrupole_coupling_size_MHz": 0.199, "highest_NQR_line_MHz": 0.152}, "H16": {"Vzz_1e21_V_per_m2": 2.82, "asymmetry": 0.06, "isotope": "2H", "quadrupole_coupling_size_MHz": 0.195, "highest_NQR_line_MHz": 0.149}, "O": {"Vzz_1e21_V_per_m2": -17.1, "asymmetry": 0.14, "Vzz_axis": "at 90° to its shortest bond (to C)", "isotope": "17O", "quadrupole_coupling_size_MHz": 10.6, "highest_NQR_line_MHz": 3.15}}}, "structure": {"cell": {"a": 6.691, "b": 10.094, "c": 11.479, "alpha": 107.86, "beta": 93.66, "gamma": 100.19}, "sites": [["C", "2i", -0.0167, 0.2255, 0.0672], ["C", "2i", 0.0437, 0.1638, 0.8549], ["C", "2i", 0.0759, 0.1499, 0.9711], ["C", "2i", 0.0809, 0.7462, 0.164], ["C", "2i", 0.1402, 0.6812, 0.9498], ["C", "2i", 0.1728, 0.6674, 0.0681], ["C", "2i", 0.2083, 0.585, 0.8438], ["C", "2i", 0.2021, 0.2471, 0.4115], ["C", "2i", 0.2129, 0.3822, 0.4047], ["C", "2i", 0.2273, 0.2294, 0.5272], ["C", "2i", 0.2439, 0.5001, 0.5121], ["C", "2i", 0.2593, 0.3451, 0.6338], ["C", "2i", 0.2641, 0.4829, 0.6292], ["C", "2i", 0.2739, 0.6065, 0.7401], ["C", "2i", 0.2543, 0.6415, 0.4986], ["C", "2i", 0.3106, 0.5745, 0.0927], ["C", "2i", 0.3177, 0.7655, 0.6113], ["C", "2i", 0.3385, 0.7475, 0.7276], ["C", "2i", 0.3747, 0.9004, 0.5992], ["C", "2i", 0.4342, 0.8658, 0.8287], ["C", "2i", 0.4643, 0.0165, 0.7003], ["C", "2i", 0.4985, 0.9975, 0.8151], ["H", "2i", 0.0101, 0.2157, 0.158], ["H", "2i", 0.1154, 0.1044, 0.7793], ["H", "2i", 0.1085, 0.736, 0.2547], ["H", "2i", 0.1726, 0.08, 0.9869], ["H", "2i", 0.1795, 0.4758, 0.8443], ["H", "2i", 0.1792, 0.1556, 0.3283], ["H", "2i", 0.1982, 0.4015, 0.317], ["H", "2i", 0.2234, 0.124, 0.5336], ["H", "2i", 0.2817, 0.3282, 0.722], ["H", "2i", 0.2633, 0.4649, 0.0303], ["H", "2i", 0.3111, 0.5729, 0.1873], ["H", "2i", 0.3527, 0.9088, 0.5076], ["H", "2i", 0.4633, 0.8517, 0.9176], ["H", "2i", 0.4676, 0.6129, 0.0782], ["H", "2i", 0.4203, 0.9136, 0.107], ["H", "2i", 0.5141, 0.1207, 0.6907], ["O", "2i", 0.2245, 0.656, 0.3968]], "relaxed_in": "r²SCAN+rVV10", "starting_structure": "a measured one from the Crystallography Open Database"}, "ground_state": {"method": "r²SCAN+rVV10", "program": "dft", "energy_above_hull_meV_per_atom": 172, "magnetic_order": "none"}, "notes_on_the_results": {"notes": ["By Löwdin's projections, O's p orbital along the axis of Vzz holds 1.85 electrons, and the two across it 1.45 each on average. These counts move charge from anions to cations, so they compare only between sites with like neighbours, and to about 0.03 electron. In our tests such counts followed large changes of a gradient, but not always those of about 10%.", "Where the asymmetry is near 1, Vzz's sign and axis say little.", "The remaining notes are on the crystal's structure and ground state.", "Its volume ends 8% smaller than in the measured structure from which it began. The calculation leaves out thermal and zero-point expansion."]}, "run_times": {"this_property": ["r²SCAN+rVV10 single point with electric field gradients (78 atoms, 72 k-points): 49 s on 16 vCPUs (Intel Xeon).", "r²SCAN+rVV10 single point (78 atoms, 72 k-points): 47 s on 16 vCPUs (AMD EPYC).", "Together these used 26 vCPU-minutes."]}}